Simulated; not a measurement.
{"formula": "LaSnSb2", "space_group": "C222_1", "property": "relaxed structure and formation energy", "method": {"name": "r²SCAN+rVV10", "program": "dft"}, "notes": ["A learned potential took the relaxation's first steps, and DFT finished it. No distortion of lower symmetry was looked for, except any that an order of spins or orbitals brings, so the crystal may be unstable against one.", "The values with spin–orbit coupling rest on a further run, with no atom moved. All the others leave it out.", "The hull is built from a list of measured and predicted phases of these elements, in the same method. Most of those were relaxed by a learned potential and then loosely by DFT, which in a few left the potential's cell as it was.", "The states at the Fermi level are averaged over about 0.1 eV.", "A label such as Sb1 counts that element's sites, in the structure's order.", "The formation energy is relative to double hcp La, grey Sn and rhombohedral Sb.", "Our list of phases has no other structure of this formula, so none was compared."], "caution": "Some of these results are doubtful; see the notes after them.", "structure": {"cell": {"a": 4.52, "b": 23.266, "c": 4.522}, "sites": [["La", "4b", 0, 0.1422, 0.25], ["Sn", "4a", 0.2125, 0, 0], ["Sb", "4b", 0, 0.395, 0.25], ["Sb", "4b", 0, 0.75, 0.25]], "relaxed_in": "r²SCAN+rVV10", "before_relaxation": {"source": "a calculated one, made by putting other elements into a structure from the Materials Project or the Crystallography Open Database and relaxing it with the learned potential PET-OMat", "space_group": "C222_1", "cell": {"a": 4.505, "b": 23.607, "c": 4.565}, "sites": [["La", "4b", 0, 0.1443, 0.25], ["Sn", "4a", 0.215, 0, 0], ["Sb", "4b", 0, 0.394, 0.25], ["Sb", "4b", 0, 0.7504, 0.25]]}}, "values": {"formation_energy_eV_per_atom": -0.716, "energy_above_hull_meV_per_atom": 66, "cohesive_energy_eV_per_atom": 4.04, "band_gap_eV": 0.0, "states_at_fermi_level_per_eV_per_atom": 0.53, "unenhanced_sommerfeld_coefficient_mJ_per_K2_per_mol_of_atoms": 1.25, "density_g_per_cm3": 7.0, "volume_Å3_per_atom": 29.72, "magnetic_order": "none", "formation_energy_with_spin_orbit_eV_per_atom": -0.72, "band_gap_with_spin_orbit_eV": 0.0, "states_at_fermi_level_with_spin_orbit_per_eV_per_atom": 0.52, "dimensions_of_bonding": 3, "is_polar": false, "nearest_neighbours_Å": {"Sn–Sn": 2.97, "Sn–Sb": 2.99, "Sb–Sb": 3.2, "La–Sb": 3.31}, "neighbours": {"La": "8 Sb (4 at 3.31 and 4 at 3.38 Å) and 2 Sn at 3.62 Å", "Sn": "4 Sn (2 at 2.97 and 2 at 3.44 Å), 2 Sb at 2.99 Å and 2 La at 3.62 Å", "Sb1": "2 Sn at 2.99 Å (70° apart) and 4 La at 3.31 Å", "Sb2": "4 Sb at 3.20 Å and 4 La at 3.38 Å"}, "lowest_mixture_of_other_formulas": [{"formula": "LaSb2", "space_group": "Cmce", "share_of_atoms": 0.75, "formation_energy_eV_per_atom": -1.043, "structure_is_from": "the Materials Project"}, {"formula": "Sn", "share_of_atoms": 0.25}], "energy_above_that_mixture_meV_per_atom": 66}, "notes_on_the_results": {"notes": ["In a separate calculation of its elastic constants at 0 K, a strain lowered the structure's energy, so it came out mechanically unstable. These values are for it undistorted.", "No lower state came from starting with parallel or opposed spins."], "on_the_method": {"known_error": "On compounds with a large volume per atom in our tests, it missed measured formation enthalpies by 0.06 eV per atom and volumes by 1.7% on average. Its competing phases and elements may have used any of our builds. Put on one zero, their energies agreed within 0.13 meV per atom in nine of ten, but about one magnetic run in fifty ended in another state."}}, "run_times": {"relaxation_and_ground_state": ["The learned potential PET-MAD, first guess at the structure, which DFT may not use (8 atoms): 11 s on 4 vCPUs (AMD EPYC).", "r²SCAN+rVV10 single point, 5 runs (8 atoms): from 14 s (160 k-points, light settings) to 30 s (160 k-points, spin-polarised, light settings) on 4 vCPUs (AMD EPYC), summing to 1.8 min.", "r²SCAN+rVV10 single point, 6 runs: from 13 s (8 atoms, 432 k-points) to 33 s (16 atoms, 120 k-points, spin-polarised, light settings) on 16 vCPUs (AMD EPYC), summing to 1.9 min.", "r²SCAN+rVV10 relaxation, 2 runs (8 atoms): 15 s (160 k-points, 6 steps) and 28 s (432 k-points, 5 steps) on 16 vCPUs (AMD EPYC).", "r²SCAN+rVV10 single point with band energies (8 atoms, 243 k-points, bands at 177 k-points): 17 s on 16 vCPUs (AMD EPYC).", "r²SCAN+rVV10 single point with density of states (8 atoms, 100 k-points, 800-point k-mesh for the density of states): 12 s on 16 vCPUs (AMD EPYC).", "r²SCAN+rVV10+SOC single point with density of states (8 atoms, 100 k-points, 800-point k-mesh for the density of states): 46 s on 16 vCPUs (AMD EPYC).", "Together these used 69 vCPU-minutes."]}}